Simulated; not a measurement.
{"film": "amorphous InGaZnO₄ of low density (4.75 g/cm³)", "defect": "one added H", "method": "Plane-wave PAW DFT in VASP 6.6.1, with the potentials In_d, Ga_d_GW, Zn, O and H, at 450 eV, in a periodic amorphous cell of about 72 metal atoms, made self-consistent at the one k-point (¼, ¼, ¼). Each run begins with a rough one in PBEsol, which in a charged cell gives a BRMIX warning, as it starts from neutral atoms. Every run is a single point at a structure that r²SCAN relaxed in our DFT code, in a cell that a learned potential had quenched. A defect's structure is a minimum from a search about one site. It needn't be the lowest there, nor its charge the stable one. The cell has one defect for about 100 O, and a uniform background cancels any charge. Its O are matched to the perfect film's by the least movement, which also names any vacant site, and a distance from the defect is from the nearest of that site and its H. r²SCAN and LAK are meta-GGAs, and HSE06 is a screened hybrid. A shift is a core electron's binding energy, as XPS sees it, less its element's mean in the perfect cell. An initial-state shift has no hole, and is that of the depth of r²SCAN's 1s level, for the metals too. A shift with the hole comes from the cost in total energy of taking an electron from one atom's O 1s, In 3d, Ga 2p or Zn 2p shell and out of the cell, while the valence electrons relax, without spin, and the atoms and the other core electrons are held. That cost less the 1s level's depth is set against its mean over eight O, or two atoms of that metal, drawn at random from the perfect cell, and the difference is added to the initial-state shift. A defect's cell is aligned with the perfect one on the levels of the half of the atoms that lie furthest from the defect. The atoms described are any hydroxyl's O, the nearest metal to any H on metal and, where electrons are trapped, the nearby metal or pair of metals whose spheres gain most s electrons in r²SCAN. Beside an H, those must also match the metals that hold the electrons in our DFT code. If that leaves no O or no metal, the most changed one is added, which is that within 4 Å whose 1s level the defect moves most, up or down. In, Ga and Zn count as bonded to O within 2.65, 2.35 and 2.5 Å, and to H within 2.45, 2.2 and 2.25, and H to O within 1.3.", "film's_making": "The film is modelled by 8 cubic, periodic and stoichiometric cells of 168 atoms, with no surface and no hydrogen of their own. A learned potential cooled each from a melt, at 10 K/ps from 1,900 to 700 K, in a swollen box that it then released, which left it less dense, with wider voids. r²SCAN relaxed the cells to zero pressure, though a cube keeps a shear stress of about 1 GPa, and aged them: it put a vacancy (neutral, and +2) or a proton at each O, or a hydride beside each metal atom, relaxed, undid that and relaxed again, and kept any form that was over 0.04 eV lower with no O–O or metal–metal bond. A wider search can still find lower ones. A sputtered or ALD film isn't made so, and its structure may differ.", "known_errors": "An initial-state shift can have the wrong sign beside a defect: in our first 450 or so defects, r²SCAN's hole added 0.4 to 1.0 eV at a hydroxyl, and took 0.3 to 1.0 eV from a metal with trapped electrons, 0.2 ± 0.1 from a hydride's metal and 0.1 ± 0.2 from an O beside a vacancy. Beside a charged defect that was alone, with no free carriers, the shifts would be roughly 0.2 eV higher for each positive charge and lower for each negative one, which can be 100% of them, and that isn't added. The few drawn atoms leave the zero of the shifts with a hole unsure by about 0.04 eV, or 8% of a shift of 0.5 eV. In five defects' cells, a cutoff of 600 eV or four k-points moved r²SCAN's shifts by at most 0.01 eV, or 2% of their mean size. Between gases, such shifts were within about 5% of those of PySCF with all electrons, though each metal had only two or three gases. No larger cell was tried, and no second code has repeated a film.", "lab_check": "Against hydroxyls' measured O 1s shifts in eight crystalline hydroxides and oxyhydroxides, r²SCAN's were 14% (0.16 eV) off on average, mostly too small, which passes our bar of 25%. LAK's and HSE06's were 12% off. In amorphous InGaZnO₄, ZnGa₂O₄ and ZnAl₂O₄, seven separations of O 1s from a metal's line, less the same in that metal's own oxide, were 92% (0.23 eV) off in r²SCAN, which misses that bar, though the sources themselves scatter by 0.1 to 0.3 eV. The shifts of metal–metal bonds in GaSe and InSe had the right sign and were 33% too small, but are too few for a test. No shift at a vacancy or a hydride was checked.", "series": "XPS shifts: added H atoms in amorphous InGaZnO₄ of low density (4.75 g/cm³)", "cell": {"name": "cell 4, site 78", "atoms_with_no_defect": "In24 Ga24 Zn24 O96", "side_Å": 13.71, "film's_density_g/cm³": 4.75}, "charge": "+1", "hydrogen_is": "a hydroxyl", "atoms_within_4_Å_of_the_defect_or_described_below,_by_their_numbers_in_this_cell,_xyz_in_Å": "H 168: 0.00 0.00 0.00; O 78: 0.21 -0.57 0.75; Ga 33: 1.66 -1.76 0.14; O 122: -1.88 -1.67 -0.70; In 6: -1.81 -1.30 1.36; Zn 59: 1.80 0.50 2.04; O 140: 2.10 2.08 0.29; O 81: 1.68 -1.85 -1.66; O 77: 2.90 -0.56 0.83; O 157: -0.98 2.87 0.70; Ga 46: -1.91 2.46 -0.80; O 136: 0.41 1.52 2.84; Zn 68: 0.70 3.20 -0.44; Ga 36: 3.20 0.77 -0.42; Ga 38: -1.27 2.04 2.32; O 117: -2.30 0.44 2.38; O 88: -3.11 1.10 -0.70; O 131: -0.48 2.73 -1.94; Zn 52: -2.83 -0.44 -1.83; O 144: 1.30 -3.26 1.07; Ga 32: 2.03 -0.64 -3.13; O 92: -1.88 0.38 -3.50", "atoms": [{"line": "O 1s of atom 78", "is": "a hydroxyl's O", "neighbours_(and_how_many_O_each_metal_has)": "Ga at 1.97 Å (4 O), In at 2.24 Å (5 O), Zn at 2.31 Å (5 O); H at 0.966 Å", "from_the_defect_Å": 0.97, "in_the_perfect_film": "Ga at 1.85 Å (4 O), Zn at 1.99 Å (4 O), In at 2.07 Å (5 O)", "moved_from_there_Å": 0.24, "initial-state_shift_in_r²SCAN_eV": 1.13, "of_which_the_change_from_the_perfect_film_eV": 2.09, "shift_with_the_hole_eV": {"r²SCAN": 1.9, "LAK": 2.04, "HSE06": 1.92}}, {"line": "Ga 2p of atom 33", "is": "the most changed metal within 4 Å", "neighbours": "O at 1.80, 1.80, 1.86 and 1.97 Å; nearest metal Zn at 2.96 Å", "from_the_defect_Å": 2.42, "in_the_perfect_film": "O at 1.83, 1.84, 1.85 and 1.89 Å; nearest metal Zn at 2.80 Å", "moved_from_there_Å": 0.13, "initial-state_shift_in_r²SCAN_eV": 0.25, "of_which_the_change_from_the_perfect_film_eV": 0.81, "shift_with_the_hole_eV": {"r²SCAN": 0.34, "LAK": 0.33, "HSE06": 0.34}}], "other_atoms_within_4_Å": {"columns": "the atom (and its neighbours), its distance from the defect in Å, its initial-state shift in r²SCAN, and the change in that from the perfect film, in eV", "rows": ["O 122 (InGaZn) 2.61 -0.32 0.29", "In 6 (5 O) 2.62 -0.23 0.48", "Zn 59 (5 O, was 4 O) 2.77 0.13 0.69", "O 140 (InGaZn2, was InGaZn) 2.97 0.47 0.32", "O 81 (Ga2Zn) 3.00 -0.18 0.32", "O 77 (Ga2Zn) 3.07 0.41 0.76", "O 157 (Ga2Zn) 3.11 0.23 0.08", "Ga 46 (4 O) 3.21 0.22 0.05", "O 136 (Ga2Zn) 3.24 -0.44 0.32", "Zn 68 (4 O) 3.31 0.35 0.16", "Ga 36 (4 O) 3.32 0.35 0.37", "Ga 38 (4 O) 3.34 -0.18 0.14", "O 117 (In2Ga) 3.34 -0.12 0.20", "O 88 (InGaZn) 3.37 0.25 0.07", "O 131 (InGaZn) 3.38 0.48 0.09", "Zn 52 (4 O) 3.40 -0.31 0.07", "O 144 (Ga2Zn) 3.67 0.11 0.38", "Ga 32 (5 O) 3.78 -0.34 0.12", "O 92 (InGaZn2) 3.99 0.74 0.04"]}, "initial-state_shifts_in_r²SCAN_of_the_cell's_95_O_other_than_a_hydroxyl's": {"mean_change_from_the_perfect_film_of_the_11_within_4_Å_eV": 0.26, "greatest_eV": {"here": 0.93, "at_the_same_sites_in_the_perfect_film": 0.94}, "number_over_+0.8_eV": {"here": 2, "at_the_same_sites_in_the_perfect_film": 2}}, "rough_addition_to_the_shifts_beside_the_defect_if_it_were_alone,_with_no_background_or_free_carriers,_as_a_point_charge_in_the_film's_calculated_static_permittivity_eV": 0.3, "mean_seconds_for_one_hole_on_16_vCPUs,_with_the_last_two_starting_from_r²SCAN's_orbitals": {"the start in PBEsol": 374, "r²SCAN": 610, "LAK": 696, "HSE06": 3234}, "run_times": ["r²SCAN ground state, with core levels and field gradients, in VASP, 2 runs (168 to 169 atoms): 566 to 1,044 s each on 16 vCPUs (AMD EPYC, Intel Xeon).", "single points with a core hole in r²SCAN, then LAK, then HSE06, in VASP, 2 runs (169 atoms): 4,285 to 5,547 s each on 16 vCPUs (AMD EPYC).", "LAK ground state, with core levels and field gradients, in VASP (169 atoms): 1,089 s on 16 vCPUs (AMD EPYC).", "HSE06 ground state, with core levels and field gradients, in VASP (169 atoms): 3,745 s on 16 vCPUs (AMD EPYC)."]}